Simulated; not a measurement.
{"formula": "SrCu4Zn8", "space_group": "I4/mmm", "property": "plasma frequency and Fermi velocity", "method": {"name": "r²SCAN", "program": "The DFT code and BoltzTraP2 26.3.1", "known_error": "In our tests on 28 metals, its plasma frequencies missed the measured ones by 13% in the median and were mostly too high, most of all in the magnets Fe and FeSn, at 1.7 and 2.6 times the measured."}, "notes": ["BoltzTraP2 interpolated the bands from 4973 irreducible k-points. The sums over the Fermi surface are at 300 K, without spin–orbit coupling. The plasma frequency is Drude's, unscreened. All electrons are taken to have one mean free path λ, which isn't calculated. Correlations that make electrons heavier are left out."], "values": {"plasma_frequency_eV": 5.35, "rms_fermi_velocity_1e5_m_per_s": 6.5, "resistivity_times_mean_free_path_1e-16_ohm_m2": 12.4, "lowest_plasma_frequency_eV": 5.24, "highest_plasma_frequency_eV": 5.56, "resistivity_times_mean_free_path_along_best_axis_1e-16_ohm_m2": 10.9, "resistivity_times_mean_free_path_along_worst_axis_1e-16_ohm_m2": 13.2}, "structure": {"cell": {"a": 8.876, "c": 4.91}, "sites": [["Sr", "2a", 0, 0, 0], ["Cu", "8f", 0.25, 0.25, 0.25], ["Zn", "8i", 0.3528, 0, 0], ["Zn", "8j", 0.2681, 0.5, 0]], "relaxed_in": "r²SCAN", "starting_structure": "a calculated one from the Alexandria database"}, "ground_state": {"method": "r²SCAN", "program": "dft", "energy_above_hull_meV_per_atom": 50, "magnetic_order": "none"}, "notes_on_the_results": {"notes": ["The plasma frequency is 5.24 eV in the ab plane and 5.56 along c, with a root mean square of 5.35. On their own k-mesh, these sums have 0.39 states per eV and atom at the Fermi level.", "The resistivity times λ is 13.2 × 10⁻¹⁶ Ω m² in the ab plane and 10.9 along c, with a harmonic mean of 12.4."]}, "run_times": {"this_property": ["r²SCAN single point with band energies (13 atoms, 256 k-points, bands at 51 k-points): 22 s on 4 vCPUs (AMD EPYC).", "r²SCAN single point with band energies, 14 runs (13 atoms, 256 k-points): from 12 s (bands at 120 k-points) to 49 s (bands at 1,243 k-points) on 16 vCPUs (AMD EPYC), summing to 6.6 min.", "BoltzTraP2, band interpolation and Boltzmann transport, 5 runs (13 atoms, 7 bands): from 8 s (120 irreducible k-points) to 36 s (1,740 irreducible k-points) on 4 vCPUs (AMD EPYC), summing to 81 s.", "BoltzTraP2, band interpolation and Boltzmann transport (13 atoms, 7 bands, 4,973 irreducible k-points): 2.1 min on 32 vCPUs (AMD EPYC).", "Together these used 3.0 vCPU-hours."]}}